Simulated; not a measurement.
{"formula": "AgCu2I4", "space_group": "P-42m", "property": "relaxed structure and formation energy", "method": {"name": "r²SCAN+rVV10", "program": "dft"}, "notes": ["A learned potential took the relaxation's first steps, and DFT finished it. No distortion of lower symmetry was looked for, except any that an order of spins or orbitals brings, so the crystal may be unstable against one.", "The values with spin–orbit coupling rest on a further run, with no atom moved. All the others leave it out.", "The hull is built from a list of measured and predicted phases of these elements, in the same method. Most of those were relaxed by a learned potential and then loosely by DFT, which in a few left the potential's cell as it was.", "In our tests the cohesive energies of 22 transition metals missed by 0.4 eV per atom on average, and a compound carries its elements' errors in proportion.", "The states at the Fermi level are averaged over about 0.1 eV.", "The formation energy is relative to fcc Ag, fcc Cu and solid I₂.", "r²SCAN binds monovalent Cu in halides too weakly against divalent Cu and the metal, by 0.3 to 0.5 eV for each Cu atom in our tests against measurement. So it makes the real CuCl, CuBr and CuI unstable, and halides with less Cu too stable.", "By the formula's charges, there are holes on its Cu, its Ag or its anions, which r²SCAN+rVV10 may spread too far. So the real crystal may have moments or a gap, as most other salts with such holes do in our calculations."], "values": {"formation_energy_eV_per_atom": -0.205, "energy_above_hull_meV_per_atom": 17, "cohesive_energy_eV_per_atom": 2.67, "band_gap_eV": 0.0, "states_at_fermi_level_per_eV_per_atom": 0.74, "unenhanced_sommerfeld_coefficient_mJ_per_K2_per_mol_of_atoms": 1.75, "density_g_per_cm3": 5.62, "volume_Å3_per_atom": 31.36, "magnetic_order": "none", "formation_energy_with_spin_orbit_eV_per_atom": -0.2, "band_gap_with_spin_orbit_eV": 0.0, "states_at_fermi_level_with_spin_orbit_per_eV_per_atom": 0.64, "dimensions_of_bonding": 3, "is_polar": false, "nearest_neighbours_Å": {"Cu–I": 2.58, "Ag–I": 2.76}, "neighbours": {"Ag": "4 I at 2.76 Å [AgI₄ tetrahedron]", "Cu": "4 I at 2.58 Å [CuI₄ tetrahedron, angles 104 to 115°]", "I": "2 Cu at 2.58 Å and 1 Ag at 2.76 Å"}, "lowest_mixture_of_other_formulas": [{"formula": "Cu3I4", "space_group": "P-43m", "share_of_atoms": 0.667, "formation_energy_eV_per_atom": -0.217, "structure_is_from": "OQMD"}, {"formula": "AgI", "space_group": "P6_3mc", "share_of_atoms": 0.286, "formation_energy_eV_per_atom": -0.269, "structure_is_from": "the Materials Project"}, {"formula": "I2", "share_of_atoms": 0.048}], "energy_above_that_mixture_meV_per_atom": 17}, "structure": {"cell": {"a": 5.936, "c": 6.229}, "sites": [["Ag", "1a", 0, 0, 0], ["Cu", "2f", 0.5, 0, 0.5], ["I", "4n", 0.2664, 0.2664, 0.2607]], "relaxed_in": "r²SCAN+rVV10", "before_relaxation": {"source": "a calculated one from the Open Quantum Materials Database", "space_group": "P-42m", "cell": {"a": 6.016, "c": 6.448}, "sites": [["Ag", "1a", 0, 0, 0], ["Cu", "2f", 0.5, 0, 0.5], ["I", "4n", 0.2618, 0.2618, 0.2669]]}}, "notes_on_the_results": {"notes": ["Through its 4 I, Ag shares corners with 8 Cu. Through its 4 I, Cu shares corners with 4 Ag and 4 Cu (Cu–I–Cu 109°).", "Another structure of this formula, one built by analogy with a form of Ag₂HgI₄, in space group I-4, lies 6 meV per atom below the crystal. That structure has a formation energy of −0.211 eV per atom and 30.9 Å³ per atom, and is listed with 7 atoms in its primitive cell. On its own mesh of k-points, that structure's gap is zero in r²SCAN+rVV10.", "The relaxed crystal is itself among the listed phases, one from OQMD.", "No lower state came from starting with parallel or opposed spins. The first, coarse run had moments, which died in the relaxation."], "on_the_method": {"known_error": "On compounds with a large volume per atom in our tests, it missed measured formation enthalpies by 0.06 eV per atom and volumes by 1.7% on average. Its competing phases and elements may have used any of our builds. Put on one zero, their energies agreed within 0.13 meV per atom in nine of ten, but about one magnetic run in fifty ended in another state."}}, "run_times": {"relaxation_and_ground_state": ["The learned potential PET-MAD, first guess at the structure, which DFT may not use (7 atoms): 15 s on 4 vCPUs (AMD EPYC).", "r²SCAN+rVV10 single point, 12 runs (7 atoms): from 6 s (5×5×5 k-mesh, light settings) to 26 s (392 k-points) on 4 vCPUs, summing to 3.0 min.", "r²SCAN+rVV10 single point, 7 runs (14 atoms, spin-polarised, light settings): from 10 s (75 k-points) to 20 s (4×4×4 k-mesh) on 16 vCPUs, summing to 1.7 min.", "r²SCAN+rVV10 relaxation, 2 runs (7 atoms, 180 k-points, spin-polarised, 6 steps): 16 to 27 s each on 16 vCPUs (Intel Xeon).", "r²SCAN+rVV10 single point with band energies (7 atoms, 200 k-points, bands at 113 k-points): 16 s on 16 vCPUs (Intel Xeon).", "r²SCAN+rVV10 single point with density of states (7 atoms, 5×5×5 k-mesh, 10×10×10 k-mesh for the density of states): 16 s on 16 vCPUs (Intel Xeon).", "r²SCAN+rVV10+SOC single point with density of states (7 atoms, 5×5×5 k-mesh, 10×10×10 k-mesh for the density of states): 35 s on 16 vCPUs (Intel Xeon).", "Together these used 70 vCPU-minutes."]}}